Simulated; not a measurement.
{"formula": "ScSI", "space_group": "Pmmn", "property": "relaxed structure and ground state", "method": {"name": "r²SCAN", "program": "ABINIT 10.8.3", "in_general": "The crystal is relaxed with density functional theory in ABINIT, a plane-wave PAW code, using r²SCAN, a meta-GGA functional, with spin. DFT starts from a learned potential's guess (PET-MAD or PET-OMat) where that lies near the starting structure, and from the starting structure too where the guess goes far. A few collinear magnetic orders are tried wherever a moment survives, and the relaxation keeps the starting symmetry unless such an order lowers it. All this is at 0 K, for perfectly ordered crystals, without zero-point energy, spin–orbit coupling, a Hubbard U or long-range dispersion forces. ABINIT's PAW files are the JTH set, which was made with PBE.", "caveats": ["Spin–orbit coupling, which is left out, may narrow this gap. In our tests on 207 iodides, pooled over methods from PBE and r²SCAN to hybrids and G₀W₀, it took 0.2 eV off the gap in the median, and up to 0.5."]}, "structure": {"origin_choice": 2, "cell": {"a": 3.924, "b": 5.083, "c": 9.357}, "sites": [["Sc", "2a", 0.25, 0.25, 0.1089], ["S", "2b", 0.25, 0.75, 0.0711], ["I", "2b", 0.25, 0.75, 0.6644]], "relaxed_in": "r²SCAN", "starting_structure": "a calculated one, made by putting other elements into a structure from the Materials Project or the Crystallography Open Database and relaxing it with the learned potential PET-OMat", "before_relaxation": {"space_group": "Pmmn", "origin_choice": 2, "cell": {"a": 3.927, "b": 5.105, "c": 10.147}, "sites": [["Sc", "2a", 0.25, 0.25, 0.0992], ["S", "2b", 0.25, 0.75, 0.0671], ["I", "2b", 0.25, 0.75, 0.6909]]}}, "values": {"volume_Å3_per_atom": 31.1, "density_g_per_cm3": 3.63, "formation_energy_eV_per_atom": -1.891, "band_gap_eV": 2.12, "least_direct_gap_eV": 2.13, "magnetic_order": "none"}, "notes_on_the_results": {"notes": ["Relaxed ScSI: space group Pmmn, 6 atoms in the primitive cell, 31.10 Å³ per atom, 3.63 g/cm³", "Neighbours: Sc has 4 S (2 at 2.57 and 2 at 2.59 Å) and 2 I at 2.89 Å [ScS₄I₂ octahedron, angles 85 to 99°]. S has 4 Sc (2 at 2.57 and 2 at 2.59 Å). I has 2 Sc at 2.89 Å (86° apart). The shortest Sc–Sc distance is 3.80 Å.", "The strongest bonds, judged by their lengths, form layers, and the shortest contact between those is I–I at 4.45 Å.", "DFT ends in this structure both from the starting structure and from a learned potential's guess.", "Formation energy: −1.891 eV per atom, from hcp Sc (space group P6_3/mmc, ferromagnetic in r²SCAN, unlike the real metal; the moments lower it by about 40 meV per atom), orthorhombic S₈ (space group Fddd) and solid I₂ (space group Cmce).", "Magnetism: no moments survive from a start with parallel spins.", "Band gap (r²SCAN): 2.12 eV, indirect, from Γ to a point near k = (0.12, 0, 0.5). The least direct gap is 2.13 eV, at Γ. Spin–orbit coupling, which is left out, may narrow this gap. In our tests on 207 iodides, pooled over methods from PBE and r²SCAN to hybrids and G₀W₀, it took 0.2 eV off the gap in the median, and up to 0.5. Here k is in the reciprocal axes of the conventional cell."]}, "run_times": {"this_calculation": ["ABINIT, r²SCAN single point, 2 runs (6 atoms, 24 k-points, spin-polarised, light settings): 67 to 68 s each on 16 vCPUs (Intel Xeon).", "The learned potential PET-OMat, finite-difference Hessian to precondition DFT's relaxation, 4 runs (6 atoms): 7 to 12 s each on 4 vCPUs (AMD EPYC), summing to 40 s.", "ABINIT, r²SCAN relaxation, 4 runs (6 atoms): from 2.1 min (24 k-points, 3 steps) to 5.7 min (96 k-points, 3 steps) on 16 vCPUs, summing to 15 min.", "ABINIT, r²SCAN single point with band energies (6 atoms, 48 k-points, bands at 119 k-points): 3.1 min on 16 vCPUs (AMD EPYC).", "Together these used 5.4 vCPU-hours."]}}